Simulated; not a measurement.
{"material": "amorphous Zr₀.₈Al₀.₂O₁.₁₆N₀.₅ on GaN", "family": "amorphous insulators on GaN and silicon carbide", "design": {"channel": "GaN", "host": "Zr", "guest": "Al", "share": 0.2, "nitrogen": 0.3}, "what": "one periodic stack of amorphous Zr₀.₈Al₀.₂O₁.₁₆N₀.₅ and GaN(0001), with two interfaces", "formula": "Al8Ga120Zr32H18N142O52", "method": "Quenched from the melt with the learned potential PET-MAD, and partly relaxed in r²SCAN with the channel's inner planes held. The barriers use this stack's line-up, HSE06 edges for the channel, and dielectric-dependent PBE0 edges for the vibrating glass. The channel is two mirrored halves, whose backs are capped with hydrogen and face each other across a gap.", "check_against_measurements": {"summary": "Barriers for holes were compared with 18 photoemission values from three groups, mostly of simple oxides on GaN. A change of insulator within one group's values was 0.63 eV off, against 1.03 eV for predicting no change, but among the metal oxides alone it was hardly better than predicting no change. Barriers for electrons failed the same check (1.6 eV off, no better than no change), and oxynitrides, the interface's own dipole and the other properties are unchecked.", "properties": {"barrier for holes": {"bar": "missed, with an error in a change of 0.63 eV, where 0.5 was allowed and predicting no change gives 1.03", "least_change_taken_as_resolved": "0.65 eV"}}, "failed": {"barrier for electrons": "an error in a change of 1.63 eV, against a bar of 0.50 and 1.60 for predicting no change"}}, "known_limit": "Against 12 measured cases on GaN and SiC, ten of this method's conduction edges were within about 0.8 eV, as often high as low. MgO's was about 3 eV too low, and that of an oxide of Al and Ti 1.5 eV too high. So a change in the barrier for electrons between insulators was no better than predicting none.", "caveats": ["By our own rule, a cell is partly crystallised if its cations' strongest Bragg peak is over half a perfect crystal's. Glassy ones have 0.15 to 0.4 of it, and some lie between.", "The hybrid's gaps of these glasses can miss those of real films by about 2 eV either way. Silica's is 9.9 eV against a measured 8.9 (Afanas'ev and Stesmans, 2000), and MgO's barriers on GaN are 2.3 eV for holes and 0.1 for electrons, against a measured 1.2 and 2.8 (Supardan and colleagues, 2019)."], "against_photoemission": "This very pair wasn't compared. In the check's ZrO₂ on GaN, the insulator's conduction edge over the channel's valence edge is 0.32 eV below one group's measured value, and the barrier for holes is 0.75 eV above one group's measured value. Nitrogen moves the valence edge, and this design may miss by another amount.", "quench_ps": 13.8, "partly_crystallised": false, "strongest_bragg_peak_of_the_cations": 0.365, "barriers_ev": {"electrons": 0.425, "holes": 0.446}, "r2scan_gap_at_one_k_point_ev": 1.673, "largest_force_left_ev_angstrom": 0.094, "structure_from_learned_potential": {"lattice_angstrom": [[9.567, 5.524, 0.0], [-9.567, 5.524, 0.0], [0.0, 0.0, 44.812]], "sites_fractional": [["Ga", 0.9979, 0.5019, 0.6261], ["Ga", 0.1598, 0.8338, 0.6236], ["Ga", 0.9998, 0.0028, 0.624], ["Ga", 0.1682, 0.3387, 0.6211], ["Ga", 0.3297, 0.6719, 0.6259], ["Ga", 0.3285, 0.1695, 0.6247], ["Ga", 0.4965, 0.5069, 0.6276], ["Ga", 0.6634, 0.8363, 0.6293], ["Ga", 0.499, 0.0048, 0.6242], ["Ga", 0.6665, 0.3391, 0.6255], ["Ga", 0.8323, 0.6742, 0.627], ["Ga", 0.8321, 0.1701, 0.6284], ["N", 0.1625, 0.6669, 0.611], ["N", 0.3294, 0.0025, 0.6116], ["N", 0.1646, 0.1692, 0.6096], ["N", 0.3356, 0.5089, 0.6108], ["N", 0.4984, 0.8356, 0.6119], ["N", 0.4981, 0.339, 0.6124], ["N", 0.6646, 0.6705, 0.6132], ["N", 0.8303, 0.0031, 0.6132], ["N", 0.6692, 0.174, 0.6119], ["N", 0.833, 0.5075, 0.6123], ["N", 0.9942, 0.8348, 0.6103], ["N", 0.9959, 0.3342, 0.6116], ["Ga", 0.1663, 0.6659, 0.5679], ["Ga", 0.3331, 0.0004, 0.5678], ["Ga", 0.1664, 0.1663, 0.5669], ["Ga", 0.335, 0.5022, 0.5676], ["Ga", 0.5002, 0.833, 0.5685], ["Ga", 0.5, 0.3347, 0.5685], ["Ga", 0.6666, 0.6674, 0.5691], ["Ga", 0.8321, 0.0003, 0.569], ["Ga", 0.668, 0.1681, 0.5683], ["Ga", 0.8336, 0.5016, 0.5685], ["Ga", 0.9985, 0.8328, 0.5674], ["Ga", 0.9981, 0.3329, 0.568], ["N", 0.0, 0.5, 0.5539], ["N", 0.1667, 0.8333, 0.5539], ["N", 0.0, 0.0, 0.5539], ["N", 0.1667, 0.3333, 0.5539], ["N", 0.3333, 0.6667, 0.5539], ["N", 0.3333, 0.1667, 0.5539], ["N", 0.5, 0.5, 0.5539], ["N", 0.6667, 0.8333, 0.5539], ["N", 0.5, 0.0, 0.5539], ["N", 0.6667, 0.3333, 0.5539], ["N", 0.8333, 0.6667, 0.5539], ["N", 0.8333, 0.1667, 0.5539], ["Ga", 0.0, 0.5, 0.5102], ["Ga", 0.1667, 0.8333, 0.5102], ["Ga", 0.0, 0.0, 0.5102], ["Ga", 0.1667, 0.3333, 0.5102], ["Ga", 0.3333, 0.6667, 0.5102], ["Ga", 0.3333, 0.1667, 0.5102], ["Ga", 0.5, 0.5, 0.5102], ["Ga", 0.6667, 0.8333, 0.5102], ["Ga", 0.5, 0.0, 0.5102], ["Ga", 0.6667, 0.3333, 0.5102], ["Ga", 0.8333, 0.6667, 0.5102], ["Ga", 0.8333, 0.1667, 0.5102], ["N", 0.1667, 0.6667, 0.4959], ["N", 0.3333, 1.0, 0.4959], ["N", 0.1667, 0.1667, 0.4959], ["N", 0.3333, 0.5, 0.4959], ["N", 0.5, 0.8333, 0.4959], ["N", 0.5, 0.3333, 0.4959], ["N", 0.6667, 0.6667, 0.4959], ["N", 0.8333, 1.0, 0.4959], ["N", 0.6667, 0.1667, 0.4959], ["N", 0.8333, 0.5, 0.4959], ["N", 0.0, 0.8333, 0.4959], ["N", 1.0, 0.3333, 0.4959], ["Ga", 0.1667, 0.6667, 0.4522], ["Ga", 0.3333, 1.0, 0.4522], ["Ga", 0.1667, 0.1667, 0.4522], ["Ga", 0.3333, 0.5, 0.4522], ["Ga", 0.5, 0.8333, 0.4522], ["Ga", 0.5, 0.3333, 0.4522], ["Ga", 0.6667, 0.6667, 0.4522], ["Ga", 0.8333, 1.0, 0.4522], ["Ga", 0.6667, 0.1667, 0.4522], ["Ga", 0.8333, 0.5, 0.4522], ["Ga", 0.0, 0.8333, 0.4522], ["Ga", 1.0, 0.3333, 0.4522], ["N", 0.0, 0.5, 0.438], ["N", 0.1667, 0.8333, 0.438], ["N", 0.0, 0.0, 0.438], ["N", 0.1667, 0.3333, 0.438], ["N", 0.3333, 0.6667, 0.438], ["N", 0.3333, 0.1667, 0.438], ["N", 0.5, 0.5, 0.438], ["N", 0.6667, 0.8333, 0.438], ["N", 0.5, 0.0, 0.438], ["N", 0.6667, 0.3333, 0.438], ["N", 0.8333, 0.6667, 0.438], ["N", 0.8333, 0.1667, 0.438], ["Ga", 0.0, 0.5, 0.3943], ["Ga", 0.1667, 0.8333, 0.3943], ["Ga", 0.0, 0.0, 0.3943], ["Ga", 0.1667, 0.3333, 0.3943], ["Ga", 0.3333, 0.6667, 0.3943], ["Ga", 0.3333, 0.1667, 0.3943], ["Ga", 0.5, 0.5, 0.3943], ["Ga", 0.6667, 0.8333, 0.3943], ["Ga", 0.5, 0.0, 0.3943], ["Ga", 0.6667, 0.3333, 0.3943], ["Ga", 0.8333, 0.6667, 0.3943], ["Ga", 0.8333, 0.1667, 0.3943], ["N", 0.1667, 0.6667, 0.38], ["N", 0.3333, 1.0, 0.38], ["N", 0.1667, 0.1667, 0.38], ["N", 0.3333, 0.5, 0.38], ["N", 0.5, 0.8333, 0.38], ["N", 0.5, 0.3333, 0.38], ["N", 0.6667, 0.6667, 0.38], ["N", 0.8333, 1.0, 0.38], ["N", 0.6667, 0.1667, 0.38], ["N", 0.8333, 0.5, 0.38], ["N", 0.0, 0.8333, 0.38], ["N", 1.0, 0.3333, 0.38], ["H", 0.3333, 1.0, 0.3572], ["H", 0.1667, 0.1667, 0.3572], ["H", 0.3333, 0.5, 0.3572], ["H", 0.5, 0.8333, 0.3572], ["H", 0.6667, 0.6667, 0.3572], ["H", 0.6667, 0.1667, 0.3572], ["H", 0.8333, 0.5, 0.3572], ["H", 0.0, 0.8333, 0.3572], ["H", 1.0, 0.3333, 0.3572], ["Ga", 0.9999, 0.5029, 0.9967], ["Ga", 0.169, 0.8325, 0.9989], ["Ga", 0.0039, 0.9998, 0.9979], ["Ga", 0.1698, 0.3345, 0.9962], ["Ga", 0.3314, 0.6643, 0.9975], ["Ga", 0.3382, 0.1658, 0.996], ["Ga", 0.5023, 0.4954, 0.0018], ["Ga", 0.6655, 0.8287, 0.0014], ["Ga", 0.5006, 0.9997, 0.0084], ["Ga", 0.6676, 0.3363, 0.0023], ["Ga", 0.8383, 0.6692, 0.9987], ["Ga", 0.8372, 0.1697, 0.9981], ["N", 0.1668, 0.6645, 0.0136], ["N", 0.3338, 0.0005, 0.0147], ["N", 0.1723, 0.1681, 0.012], ["N", 0.3349, 0.4994, 0.0135], ["N", 0.4984, 0.8305, 0.0142], ["N", 0.4984, 0.328, 0.0151], ["N", 0.669, 0.6643, 0.0149], ["N", 0.8327, 0.0006, 0.0131], ["N", 0.67, 0.1672, 0.0141], ["N", 0.8361, 0.5017, 0.0144], ["N", 0.0051, 0.8365, 0.0144], ["N", 0.0018, 0.3357, 0.0127], ["Ga", 0.1663, 0.6659, 0.0571], ["Ga", 0.3307, 0.0003, 0.0585], ["Ga", 0.1677, 0.1674, 0.0562], ["Ga", 0.3326, 0.4993, 0.0572], ["Ga", 0.4992, 0.8303, 0.0588], ["Ga", 0.4988, 0.332, 0.0582], ["Ga", 0.6676, 0.6657, 0.0581], ["Ga", 0.8343, 0.0008, 0.0572], ["Ga", 0.6695, 0.1686, 0.0588], ["Ga", 0.8354, 0.5016, 0.0577], ["Ga", 0.0006, 0.8341, 0.0574], ["Ga", 0.0013, 0.3347, 0.0567], ["N", 0.0, 0.5, 0.0722], ["N", 0.1667, 0.8333, 0.0722], ["N", 0.0, 0.0, 0.0722], ["N", 0.1667, 0.3333, 0.0722], ["N", 0.3333, 0.6667, 0.0722], ["N", 0.3333, 0.1667, 0.0722], ["N", 0.5, 0.5, 0.0722], ["N", 0.6667, 0.8333, 0.0722], ["N", 0.5, 0.0, 0.0722], ["N", 0.6667, 0.3333, 0.0722], ["N", 0.8333, 0.6667, 0.0722], ["N", 0.8333, 0.1667, 0.0722], ["Ga", 0.0, 0.5, 0.1159], ["Ga", 0.1667, 0.8333, 0.1159], ["Ga", 0.0, 0.0, 0.1159], ["Ga", 0.1667, 0.3333, 0.1159], ["Ga", 0.3333, 0.6667, 0.1159], ["Ga", 0.3333, 0.1667, 0.1159], ["Ga", 0.5, 0.5, 0.1159], ["Ga", 0.6667, 0.8333, 0.1159], ["Ga", 0.5, 0.0, 0.1159], ["Ga", 0.6667, 0.3333, 0.1159], ["Ga", 0.8333, 0.6667, 0.1159], ["Ga", 0.8333, 0.1667, 0.1159], ["N", 0.1667, 0.6667, 0.1302], ["N", 0.3333, 1.0, 0.1302], ["N", 0.1667, 0.1667, 0.1302], ["N", 0.3333, 0.5, 0.1302], ["N", 0.5, 0.8333, 0.1302], ["N", 0.5, 0.3333, 0.1302], ["N", 0.6667, 0.6667, 0.1302], ["N", 0.8333, 1.0, 0.1302], ["N", 0.6667, 0.1667, 0.1302], ["N", 0.8333, 0.5, 0.1302], ["N", 0.0, 0.8333, 0.1302], ["N", 1.0, 0.3333, 0.1302], ["Ga", 0.1667, 0.6667, 0.1739], ["Ga", 0.3333, 1.0, 0.1739], ["Ga", 0.1667, 0.1667, 0.1739], ["Ga", 0.3333, 0.5, 0.1739], ["Ga", 0.5, 0.8333, 0.1739], ["Ga", 0.5, 0.3333, 0.1739], ["Ga", 0.6667, 0.6667, 0.1739], ["Ga", 0.8333, 1.0, 0.1739], ["Ga", 0.6667, 0.1667, 0.1739], ["Ga", 0.8333, 0.5, 0.1739], ["Ga", 0.0, 0.8333, 0.1739], ["Ga", 1.0, 0.3333, 0.1739], ["N", 0.0, 0.5, 0.1882], ["N", 0.1667, 0.8333, 0.1882], ["N", 0.0, 0.0, 0.1882], ["N", 0.1667, 0.3333, 0.1882], ["N", 0.3333, 0.6667, 0.1882], ["N", 0.3333, 0.1667, 0.1882], ["N", 0.5, 0.5, 0.1882], ["N", 0.6667, 0.8333, 0.1882], ["N", 0.5, 0.0, 0.1882], ["N", 0.6667, 0.3333, 0.1882], ["N", 0.8333, 0.6667, 0.1882], ["N", 0.8333, 0.1667, 0.1882], ["Ga", 0.0, 0.5, 0.2318], ["Ga", 0.1667, 0.8333, 0.2318], ["Ga", 0.0, 0.0, 0.2318], ["Ga", 0.1667, 0.3333, 0.2318], ["Ga", 0.3333, 0.6667, 0.2318], ["Ga", 0.3333, 0.1667, 0.2318], ["Ga", 0.5, 0.5, 0.2318], ["Ga", 0.6667, 0.8333, 0.2318], ["Ga", 0.5, 0.0, 0.2318], ["Ga", 0.6667, 0.3333, 0.2318], ["Ga", 0.8333, 0.6667, 0.2318], ["Ga", 0.8333, 0.1667, 0.2318], ["N", 0.1667, 0.6667, 0.2461], ["N", 0.3333, 1.0, 0.2461], ["N", 0.1667, 0.1667, 0.2461], ["N", 0.3333, 0.5, 0.2461], ["N", 0.5, 0.8333, 0.2461], ["N", 0.5, 0.3333, 0.2461], ["N", 0.6667, 0.6667, 0.2461], ["N", 0.8333, 1.0, 0.2461], ["N", 0.6667, 0.1667, 0.2461], ["N", 0.8333, 0.5, 0.2461], ["N", 0.0, 0.8333, 0.2461], ["N", 1.0, 0.3333, 0.2461], ["H", 0.3333, 1.0, 0.2689], ["H", 0.1667, 0.1667, 0.2689], ["H", 0.3333, 0.5, 0.2689], ["H", 0.5, 0.8333, 0.2689], ["H", 0.6667, 0.6667, 0.2689], ["H", 0.6667, 0.1667, 0.2689], ["H", 0.8333, 0.5, 0.2689], ["H", 0.0, 0.8333, 0.2689], ["H", 1.0, 0.3333, 0.2689], ["O", 0.8321, 0.1738, 0.6717], ["N", 0.7646, 0.305, 0.8419], ["O", 0.112, 0.5052, 0.8436], ["O", 0.3239, 0.1967, 0.6656], ["O", 0.4835, 0.032, 0.8374], ["N", 0.2945, 0.5368, 0.8939], ["Zr", 0.8204, 0.5203, 0.695], ["Zr", 0.5284, 0.33, 0.9307], ["N", 0.649, 0.5047, 0.717], ["Zr", 0.4865, 0.3346, 0.6916], ["O", 0.0133, 0.6697, 0.7154], ["N", 0.9786, 0.0046, 0.9563], ["Zr", 0.994, 0.163, 0.9328], ["O", 0.715, 0.0407, 0.8018], ["N", 0.3355, 0.6532, 0.9553], ["N", 0.2641, 0.148, 0.8286], ["O", 0.5395, 0.9973, 0.9132], ["Zr", 0.0244, 0.7132, 0.933], ["O", 0.6612, 0.7597, 0.8413], ["Zr", 0.8149, 0.8302, 0.9361], ["Zr", 0.8329, 0.7572, 0.8607], ["O", 0.9957, 0.0392, 0.717], ["O", 0.2012, 0.9432, 0.7124], ["Al", 0.393, 0.3528, 0.8183], ["Zr", 0.0522, 0.0602, 0.815], ["Zr", 0.8662, 0.99, 0.7521], ["O", 0.1894, 0.9112, 0.9002], ["Zr", 0.1578, 0.3131, 0.7561], ["N", 0.6609, 0.8382, 0.6714], ["N", 0.0121, 0.2058, 0.8303], ["Al", 0.7909, 0.2635, 0.7484], ["O", 0.5109, 0.4759, 0.96], ["O", 0.5531, 0.4633, 0.8391], ["O", 0.0116, 0.9212, 0.849], ["O", 0.0881, 0.6263, 0.8932], ["O", 0.4783, 0.7422, 0.7922], ["O", 0.6502, 0.1338, 0.7291], ["O", 0.2323, 0.6865, 0.7781], ["O", 0.8797, 0.8817, 0.7882], ["Zr", 0.2319, 0.7773, 0.6966], ["Zr", 0.7153, 0.4411, 0.8127], ["Al", 0.6494, 0.9274, 0.9009], ["O", 0.2238, 0.6206, 0.7249], ["O", 0.8449, 0.5884, 0.8471], ["O", 0.6843, 0.5683, 0.7794], ["Zr", 0.1627, 0.5063, 0.9335], ["O", 0.4724, 0.225, 0.7298], ["Al", 0.2276, 0.6318, 0.8714], ["O", 0.4008, 0.9908, 0.7709], ["N", 0.861, 0.6941, 0.9574], ["O", 0.1369, 0.1826, 0.8927], ["O", 0.1826, 0.348, 0.6617], ["N", 0.9847, 0.5086, 0.9519], ["Zr", 0.2777, 0.5661, 0.8074], ["Zr", 0.8938, 0.4476, 0.8749], ["O", 0.6656, 0.0043, 0.8653], ["Zr", 0.5025, 0.4108, 0.7565], ["Zr", 0.2931, 0.5072, 0.6962], ["O", 0.827, 0.0042, 0.9095], ["Zr", 0.6324, 0.992, 0.693], ["N", 0.5134, 0.2962, 0.7936], ["O", 0.8343, 0.6893, 0.6707], ["O", 0.9684, 0.6778, 0.7779], ["N", 0.7349, 0.3387, 0.9042], ["O", 0.8431, 0.783, 0.7322], ["N", 0.4299, 0.1667, 0.8921], ["Al", 0.841, 0.7205, 0.7702], ["O", 0.6755, 0.3379, 0.9609], ["Zr", 0.578, 0.8845, 0.8285], ["O", 0.9652, 0.4707, 0.6668], ["Zr", 0.6009, 0.1528, 0.8773], ["O", 0.8399, 0.2, 0.9553], ["N", 0.4272, 0.8956, 0.717], ["O", 0.1223, 0.8026, 0.6633], ["Zr", 0.4042, 0.0946, 0.8066], ["N", 0.0945, 0.339, 0.712], ["O", 0.039, 0.0076, 0.6641], ["Al", 0.4644, 0.0634, 0.7357], ["N", 0.3233, 0.34, 0.7193], ["O", 0.6737, 0.8871, 0.7319], ["O", 0.0937, 0.4271, 0.7819], ["O", 0.8959, 0.7611, 0.901], ["N", 0.1529, 0.3393, 0.9538], ["Zr", 0.0342, 0.5651, 0.759], ["N", 0.38, 0.16, 0.9541], ["Zr", 0.4806, 0.6164, 0.9363], ["Zr", 0.8608, 0.2405, 0.81], ["O", 0.4979, 0.4639, 0.9029], ["O", 0.8957, 0.1865, 0.7581], ["O", 0.9921, 0.3388, 0.8957], ["O", 0.484, 0.5162, 0.6703], ["O", 0.5146, 0.0171, 0.6642], ["Zr", 0.012, 0.865, 0.6979], ["N", 0.3468, 0.4283, 0.7821], ["O", 0.6405, 0.7914, 0.9601], ["O", 0.8785, 0.391, 0.7204], ["O", 0.3116, 0.4357, 0.8399], ["N", 0.196, 0.8377, 0.9571], ["Zr", 0.4877, 0.5763, 0.8695], ["O", 0.2988, 0.663, 0.6673], ["N", 0.8229, 0.3783, 0.7806], ["O", 0.0916, 0.1209, 0.7715], ["N", 0.6073, 0.7425, 0.9004], ["Al", 0.9516, 0.3347, 0.6904], ["Zr", 0.6534, 0.7052, 0.704], ["Zr", 0.1529, 0.1929, 0.6906], ["O", 0.3717, 0.7205, 0.8456], ["Zr", 0.4134, 0.7609, 0.7503], ["O", 0.6648, 0.3675, 0.6669], ["Zr", 0.129, 0.3322, 0.8666], ["Zr", 0.3504, 0.9881, 0.9311], ["O", 0.4641, 0.6318, 0.7253], ["Zr", 0.2286, 0.0781, 0.8768], ["Al", 0.8194, 0.3441, 0.9424]]}, "structure_after_r2scan": {"lattice_angstrom": [[9.567, 5.524, 0.0], [-9.567, 5.524, 0.0], [0.0, 0.0, 44.812]], "sites_fractional": [["Ga", 0.9982, 0.5002, 0.6263], ["Ga", 0.1604, 0.8326, 0.624], ["Ga", 0.0003, 0.0015, 0.6245], ["Ga", 0.1687, 0.3378, 0.6217], ["Ga", 0.3303, 0.6704, 0.6265], ["Ga", 0.3292, 0.1681, 0.6252], ["Ga", 0.4972, 0.5053, 0.6283], ["Ga", 0.664, 0.8346, 0.6296], ["Ga", 0.5002, 0.0036, 0.6247], ["Ga", 0.6666, 0.3371, 0.6261], ["Ga", 0.8326, 0.6726, 0.6275], ["Ga", 0.8332, 0.169, 0.6285], ["N", 0.1633, 0.6658, 0.6113], ["N", 0.3305, 0.0016, 0.6119], ["N", 0.1654, 0.1683, 0.61], ["N", 0.3364, 0.5076, 0.6113], ["N", 0.4988, 0.8345, 0.6122], ["N", 0.4985, 0.3378, 0.6128], ["N", 0.6651, 0.6687, 0.6134], ["N", 0.8311, 0.0021, 0.6133], ["N", 0.6702, 0.1729, 0.6121], ["N", 0.8331, 0.5058, 0.6127], ["N", 0.9947, 0.8334, 0.6106], ["N", 0.9968, 0.3333, 0.6117], ["Ga", 0.1664, 0.6659, 0.5681], ["Ga", 0.3332, 0.0003, 0.5681], ["Ga", 0.1665, 0.1663, 0.5672], ["Ga", 0.3352, 0.5022, 0.5679], ["Ga", 0.5002, 0.8329, 0.5687], ["Ga", 0.5001, 0.3347, 0.5687], ["Ga", 0.6665, 0.6672, 0.5693], ["Ga", 0.8322, 0.0002, 0.5691], ["Ga", 0.6681, 0.168, 0.5684], ["Ga", 0.8336, 0.5015, 0.5687], ["Ga", 0.9985, 0.8327, 0.5676], ["Ga", 0.9982, 0.3328, 0.5681], ["N", 0.0, 0.5, 0.5539], ["N", 0.1667, 0.8333, 0.5539], ["N", 0.0, 0.0, 0.5539], ["N", 0.1667, 0.3333, 0.5539], ["N", 0.3333, 0.6667, 0.5539], ["N", 0.3333, 0.1667, 0.5539], ["N", 0.5, 0.5, 0.5539], ["N", 0.6667, 0.8333, 0.5539], ["N", 0.5, 0.0, 0.5539], ["N", 0.6667, 0.3333, 0.5539], ["N", 0.8333, 0.6667, 0.5539], ["N", 0.8333, 0.1667, 0.5539], ["Ga", 0.0, 0.5, 0.5102], ["Ga", 0.1667, 0.8333, 0.5102], ["Ga", 0.0, 0.0, 0.5102], ["Ga", 0.1667, 0.3333, 0.5102], ["Ga", 0.3333, 0.6667, 0.5102], ["Ga", 0.3333, 0.1667, 0.5102], ["Ga", 0.5, 0.5, 0.5102], ["Ga", 0.6667, 0.8333, 0.5102], ["Ga", 0.5, 0.0, 0.5102], ["Ga", 0.6667, 0.3333, 0.5102], ["Ga", 0.8333, 0.6667, 0.5102], ["Ga", 0.8333, 0.1667, 0.5102], ["N", 0.1667, 0.6667, 0.4959], ["N", 0.3333, 1.0, 0.4959], ["N", 0.1667, 0.1667, 0.4959], ["N", 0.3333, 0.5, 0.4959], ["N", 0.5, 0.8333, 0.4959], ["N", 0.5, 0.3333, 0.4959], ["N", 0.6667, 0.6667, 0.4959], ["N", 0.8333, 1.0, 0.4959], ["N", 0.6667, 0.1667, 0.4959], ["N", 0.8333, 0.5, 0.4959], ["N", 0.0, 0.8333, 0.4959], ["N", 1.0, 0.3333, 0.4959], ["Ga", 0.1667, 0.6667, 0.4522], ["Ga", 0.3333, 1.0, 0.4522], ["Ga", 0.1667, 0.1667, 0.4522], ["Ga", 0.3333, 0.5, 0.4522], ["Ga", 0.5, 0.8333, 0.4522], ["Ga", 0.5, 0.3333, 0.4522], ["Ga", 0.6667, 0.6667, 0.4522], ["Ga", 0.8333, 1.0, 0.4522], ["Ga", 0.6667, 0.1667, 0.4522], ["Ga", 0.8333, 0.5, 0.4522], ["Ga", 0.0, 0.8333, 0.4522], ["Ga", 1.0, 0.3333, 0.4522], ["N", 0.0, 0.5, 0.438], ["N", 0.1667, 0.8333, 0.438], ["N", 0.0, 0.0, 0.438], ["N", 0.1667, 0.3333, 0.438], ["N", 0.3333, 0.6667, 0.438], ["N", 0.3333, 0.1667, 0.438], ["N", 0.5, 0.5, 0.438], ["N", 0.6667, 0.8333, 0.438], ["N", 0.5, 0.0, 0.438], ["N", 0.6667, 0.3333, 0.438], ["N", 0.8333, 0.6667, 0.438], ["N", 0.8333, 0.1667, 0.438], ["Ga", 0.0, 0.5, 0.3943], ["Ga", 0.1667, 0.8333, 0.3943], ["Ga", 0.0, 0.0, 0.3943], ["Ga", 0.1667, 0.3333, 0.3943], ["Ga", 0.3333, 0.6667, 0.3943], ["Ga", 0.3333, 0.1667, 0.3943], ["Ga", 0.5, 0.5, 0.3943], ["Ga", 0.6667, 0.8333, 0.3943], ["Ga", 0.5, 0.0, 0.3943], ["Ga", 0.6667, 0.3333, 0.3943], ["Ga", 0.8333, 0.6667, 0.3943], ["Ga", 0.8333, 0.1667, 0.3943], ["N", 0.1667, 0.6667, 0.38], ["N", 0.3333, 1.0, 0.38], ["N", 0.1667, 0.1667, 0.38], ["N", 0.3333, 0.5, 0.38], ["N", 0.5, 0.8333, 0.38], ["N", 0.5, 0.3333, 0.38], ["N", 0.6667, 0.6667, 0.38], ["N", 0.8333, 1.0, 0.38], ["N", 0.6667, 0.1667, 0.38], ["N", 0.8333, 0.5, 0.38], ["N", 0.0, 0.8333, 0.38], ["N", 1.0, 0.3333, 0.38], ["H", 0.3333, 1.0, 0.3572], ["H", 0.1667, 0.1667, 0.3572], ["H", 0.3333, 0.5, 0.3572], ["H", 0.5, 0.8333, 0.3572], ["H", 0.6667, 0.6667, 0.3572], ["H", 0.6667, 0.1667, 0.3572], ["H", 0.8333, 0.5, 0.3572], ["H", 0.0, 0.8333, 0.3572], ["H", 1.0, 0.3333, 0.3572], ["Ga", 0.9999, 0.5001, 0.997], ["Ga", 0.1687, 0.8295, 0.9993], ["Ga", 0.0035, 0.9971, 0.9982], ["Ga", 0.1685, 0.3313, 0.997], ["Ga", 0.3308, 0.6605, 0.9977], ["Ga", 0.3394, 0.163, 0.9968], ["Ga", 0.5025, 0.4929, 0.002], ["Ga", 0.6656, 0.8257, 0.0014], ["Ga", 0.5007, 0.9985, 0.008], ["Ga", 0.6685, 0.335, 0.0024], ["Ga", 0.8389, 0.6674, 0.9988], ["Ga", 0.8374, 0.1672, 0.9985], ["N", 0.1668, 0.6616, 0.0139], ["N", 0.3334, 0.9975, 0.0152], ["N", 0.1724, 0.1655, 0.0123], ["N", 0.3353, 0.4965, 0.0138], ["N", 0.4987, 0.829, 0.014], ["N", 0.4997, 0.3263, 0.0154], ["N", 0.6694, 0.6618, 0.0152], ["N", 0.8323, 0.9983, 0.0133], ["N", 0.6703, 0.1657, 0.0142], ["N", 0.8368, 0.5003, 0.0145], ["N", 0.005, 0.8342, 0.0146], ["N", 0.0014, 0.3334, 0.0133], ["Ga", 0.166, 0.6654, 0.0571], ["Ga", 0.3307, 1.0, 0.0586], ["Ga", 0.1677, 0.167, 0.0563], ["Ga", 0.3325, 0.4988, 0.0572], ["Ga", 0.4991, 0.8302, 0.0585], ["Ga", 0.499, 0.3319, 0.0583], ["Ga", 0.6677, 0.6654, 0.0581], ["Ga", 0.8341, 0.0005, 0.0572], ["Ga", 0.6695, 0.1684, 0.0587], ["Ga", 0.8355, 0.5017, 0.0577], ["Ga", 0.0005, 0.8338, 0.0575], ["Ga", 0.0011, 0.3346, 0.0568], ["N", 0.0, 0.5, 0.0722], ["N", 0.1667, 0.8333, 0.0722], ["N", 0.0, 0.0, 0.0722], ["N", 0.1667, 0.3333, 0.0722], ["N", 0.3333, 0.6667, 0.0722], ["N", 0.3333, 0.1667, 0.0722], ["N", 0.5, 0.5, 0.0722], ["N", 0.6667, 0.8333, 0.0722], ["N", 0.5, 0.0, 0.0722], ["N", 0.6667, 0.3333, 0.0722], ["N", 0.8333, 0.6667, 0.0722], ["N", 0.8333, 0.1667, 0.0722], ["Ga", 0.0, 0.5, 0.1159], ["Ga", 0.1667, 0.8333, 0.1159], ["Ga", 0.0, 0.0, 0.1159], ["Ga", 0.1667, 0.3333, 0.1159], ["Ga", 0.3333, 0.6667, 0.1159], ["Ga", 0.3333, 0.1667, 0.1159], ["Ga", 0.5, 0.5, 0.1159], ["Ga", 0.6667, 0.8333, 0.1159], ["Ga", 0.5, 0.0, 0.1159], ["Ga", 0.6667, 0.3333, 0.1159], ["Ga", 0.8333, 0.6667, 0.1159], ["Ga", 0.8333, 0.1667, 0.1159], ["N", 0.1667, 0.6667, 0.1302], ["N", 0.3333, 1.0, 0.1302], ["N", 0.1667, 0.1667, 0.1302], ["N", 0.3333, 0.5, 0.1302], ["N", 0.5, 0.8333, 0.1302], ["N", 0.5, 0.3333, 0.1302], ["N", 0.6667, 0.6667, 0.1302], ["N", 0.8333, 1.0, 0.1302], ["N", 0.6667, 0.1667, 0.1302], ["N", 0.8333, 0.5, 0.1302], ["N", 0.0, 0.8333, 0.1302], ["N", 1.0, 0.3333, 0.1302], ["Ga", 0.1667, 0.6667, 0.1739], ["Ga", 0.3333, 1.0, 0.1739], ["Ga", 0.1667, 0.1667, 0.1739], ["Ga", 0.3333, 0.5, 0.1739], ["Ga", 0.5, 0.8333, 0.1739], ["Ga", 0.5, 0.3333, 0.1739], ["Ga", 0.6667, 0.6667, 0.1739], ["Ga", 0.8333, 1.0, 0.1739], ["Ga", 0.6667, 0.1667, 0.1739], ["Ga", 0.8333, 0.5, 0.1739], ["Ga", 0.0, 0.8333, 0.1739], ["Ga", 1.0, 0.3333, 0.1739], ["N", 0.0, 0.5, 0.1882], ["N", 0.1667, 0.8333, 0.1882], ["N", 0.0, 0.0, 0.1882], ["N", 0.1667, 0.3333, 0.1882], ["N", 0.3333, 0.6667, 0.1882], ["N", 0.3333, 0.1667, 0.1882], ["N", 0.5, 0.5, 0.1882], ["N", 0.6667, 0.8333, 0.1882], ["N", 0.5, 0.0, 0.1882], ["N", 0.6667, 0.3333, 0.1882], ["N", 0.8333, 0.6667, 0.1882], ["N", 0.8333, 0.1667, 0.1882], ["Ga", 0.0, 0.5, 0.2318], ["Ga", 0.1667, 0.8333, 0.2318], ["Ga", 0.0, 0.0, 0.2318], ["Ga", 0.1667, 0.3333, 0.2318], ["Ga", 0.3333, 0.6667, 0.2318], ["Ga", 0.3333, 0.1667, 0.2318], ["Ga", 0.5, 0.5, 0.2318], ["Ga", 0.6667, 0.8333, 0.2318], ["Ga", 0.5, 0.0, 0.2318], ["Ga", 0.6667, 0.3333, 0.2318], ["Ga", 0.8333, 0.6667, 0.2318], ["Ga", 0.8333, 0.1667, 0.2318], ["N", 0.1667, 0.6667, 0.2461], ["N", 0.3333, 1.0, 0.2461], ["N", 0.1667, 0.1667, 0.2461], ["N", 0.3333, 0.5, 0.2461], ["N", 0.5, 0.8333, 0.2461], ["N", 0.5, 0.3333, 0.2461], ["N", 0.6667, 0.6667, 0.2461], ["N", 0.8333, 1.0, 0.2461], ["N", 0.6667, 0.1667, 0.2461], ["N", 0.8333, 0.5, 0.2461], ["N", 0.0, 0.8333, 0.2461], ["N", 1.0, 0.3333, 0.2461], ["H", 0.3333, 1.0, 0.2689], ["H", 0.1667, 0.1667, 0.2689], ["H", 0.3333, 0.5, 0.2689], ["H", 0.5, 0.8333, 0.2689], ["H", 0.6667, 0.6667, 0.2689], ["H", 0.6667, 0.1667, 0.2689], ["H", 0.8333, 0.5, 0.2689], ["H", 0.0, 0.8333, 0.2689], ["H", 1.0, 0.3333, 0.2689], ["O", 0.8366, 0.1717, 0.6719], ["N", 0.7697, 0.2925, 0.8421], ["O", 0.1194, 0.4943, 0.8442], ["O", 0.3237, 0.1921, 0.6663], ["O", 0.481, 0.0258, 0.8377], ["N", 0.298, 0.5252, 0.8951], ["Zr", 0.8228, 0.5151, 0.6948], ["Zr", 0.5302, 0.3221, 0.9311], ["N", 0.6515, 0.4983, 0.7178], ["Zr", 0.487, 0.3282, 0.6925], ["O", 0.0144, 0.6652, 0.7153], ["N", 0.9744, 0.996, 0.957], ["Zr", 0.9936, 0.1541, 0.9327], ["O", 0.7249, 0.0288, 0.8028], ["N", 0.3318, 0.6424, 0.9559], ["N", 0.2689, 0.1391, 0.8291], ["O", 0.536, 0.9881, 0.9141], ["Zr", 0.026, 0.7073, 0.9328], ["O", 0.6689, 0.7513, 0.8425], ["Zr", 0.8111, 0.8208, 0.9358], ["Zr", 0.8418, 0.7443, 0.8591], ["O", 0.0032, 0.0366, 0.7182], ["O", 0.2009, 0.9361, 0.7139], ["Al", 0.4004, 0.3425, 0.8191], ["Zr", 0.057, 0.0504, 0.8154], ["Zr", 0.8687, 0.9807, 0.7528], ["O", 0.1839, 0.9026, 0.9015], ["Zr", 0.1614, 0.302, 0.7567], ["N", 0.6626, 0.8341, 0.6718], ["N", 0.016, 0.194, 0.8314], ["Al", 0.8002, 0.259, 0.7484], ["O", 0.5074, 0.4657, 0.9607], ["O", 0.5599, 0.453, 0.8402], ["O", 0.0207, 0.9111, 0.8494], ["O", 0.0937, 0.6151, 0.8939], ["O", 0.4813, 0.7308, 0.7927], ["O", 0.6586, 0.1288, 0.7297], ["O", 0.2356, 0.6766, 0.7795], ["O", 0.882, 0.8693, 0.7885], ["Zr", 0.2349, 0.775, 0.6968], ["Zr", 0.7206, 0.4285, 0.813], ["Al", 0.6432, 0.9161, 0.9014], ["O", 0.2273, 0.6205, 0.7257], ["O", 0.8532, 0.5746, 0.847], ["O", 0.6916, 0.5591, 0.7804], ["Zr", 0.1611, 0.4971, 0.9337], ["O", 0.474, 0.2158, 0.7309], ["Al", 0.233, 0.6203, 0.8718], ["O", 0.4202, 0.9754, 0.7711], ["N", 0.8624, 0.6889, 0.9574], ["O", 0.1417, 0.1726, 0.8936], ["O", 0.1786, 0.3457, 0.6624], ["N", 0.9858, 0.5038, 0.9527], ["Zr", 0.2835, 0.5535, 0.8076], ["Zr", 0.8981, 0.4346, 0.8746], ["O", 0.6588, 0.9904, 0.8659], ["Zr", 0.5083, 0.4038, 0.7573], ["Zr", 0.2954, 0.5041, 0.6972], ["O", 0.8196, 0.9966, 0.9111], ["Zr", 0.6372, 0.9894, 0.6928], ["N", 0.5181, 0.2854, 0.7945], ["O", 0.8336, 0.6841, 0.6712], ["O", 0.9778, 0.6739, 0.7775], ["N", 0.7387, 0.3277, 0.9042], ["O", 0.8453, 0.7768, 0.7325], ["N", 0.4307, 0.1562, 0.8941], ["Al", 0.8461, 0.7109, 0.7698], ["O", 0.6802, 0.3371, 0.9612], ["Zr", 0.5847, 0.8711, 0.8285], ["O", 0.9687, 0.4689, 0.6671], ["Zr", 0.6006, 0.1426, 0.8774], ["O", 0.8397, 0.1947, 0.9562], ["N", 0.4317, 0.8919, 0.7166], ["O", 0.1254, 0.8039, 0.6638], ["Zr", 0.4047, 0.0814, 0.8055], ["N", 0.0988, 0.3363, 0.7133], ["O", 0.0352, 0.0044, 0.6647], ["Al", 0.4743, 0.0579, 0.7358], ["N", 0.3264, 0.3353, 0.7199], ["O", 0.6785, 0.8826, 0.732], ["O", 0.1009, 0.4177, 0.7826], ["O", 0.8899, 0.7483, 0.9005], ["N", 0.1466, 0.3292, 0.955], ["Zr", 0.0405, 0.5585, 0.7588], ["N", 0.3868, 0.1515, 0.9559], ["Zr", 0.4766, 0.6046, 0.9361], ["Zr", 0.8688, 0.2308, 0.8097], ["O", 0.5029, 0.4574, 0.9035], ["O", 0.9014, 0.1791, 0.759], ["O", 0.9972, 0.3286, 0.8962], ["O", 0.4852, 0.512, 0.6711], ["O", 0.5188, 0.0177, 0.6647], ["Zr", 0.0145, 0.8608, 0.6981], ["N", 0.3514, 0.4153, 0.7832], ["O", 0.639, 0.7779, 0.961], ["O", 0.8845, 0.3879, 0.7206], ["O", 0.3181, 0.4238, 0.8408], ["N", 0.1944, 0.8315, 0.9579], ["Zr", 0.493, 0.568, 0.8697], ["O", 0.3021, 0.6605, 0.6679], ["N", 0.832, 0.3717, 0.7811], ["O", 0.0959, 0.1107, 0.7723], ["N", 0.6021, 0.7332, 0.9016], ["Al", 0.9583, 0.3332, 0.6902], ["Zr", 0.6538, 0.6993, 0.7041], ["Zr", 0.1524, 0.1885, 0.6905], ["O", 0.38, 0.7068, 0.8467], ["Zr", 0.4157, 0.761, 0.7513], ["O", 0.665, 0.3612, 0.6675], ["Zr", 0.1346, 0.3214, 0.8671], ["Zr", 0.3489, 0.9804, 0.9314], ["O", 0.4667, 0.6278, 0.7263], ["Zr", 0.2319, 0.0683, 0.8766], ["Al", 0.8206, 0.3378, 0.9425]]}, "definitions": "The barrier for holes is the channel's valence edge less the insulator's, and that for electrons is the insulator's conduction edge less the channel's. By our own rule, the glass's valence edge passes over one filled level for every 20 anions, which in oxides usually puts it 0.2 to 0.7 eV under the highest, and with nitrogen can put it further. Its conduction edge passes over up to as many empty levels that are spread over fewer than ten atoms.", "run_times": ["r²SCAN and HSE06 on the channel's crystal (4 atoms): 11 s on 16 vCPUs (Intel Xeon).", "melt, quench and vibrations of the glass with PET-MAD, 6 runs (106 atoms): 1,608 to 2,401 s each on 4 vCPUs (AMD EPYC).", "r²SCAN relaxation of the glass in the DFT code, 6 runs (106 atoms): 167 to 1,464 s each on 16 vCPUs (Intel Xeon).", "levels of the glass in the DFT code, once with HSE06 and twice with dielectric-dependent PBE0, 6 runs (106 atoms): 333 to 1,215 s each on 16 vCPUs (Intel Xeon).", "melt and quench of the insulator on the channel with PET-MAD, 10 runs (282 atoms): 1,155 to 1,513 s each on 16 vCPUs (AMD EPYC).", "r²SCAN relaxation of the stack in the DFT code, 10 runs (372 atoms): 300 to 682 s each on 16 vCPUs (Intel Xeon)."]}